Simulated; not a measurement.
{"formula": "CaRu2GeP", "space_group": "I4mm", "property": "Mössbauer parameters", "of": {"nucleus": "99Ru"}, "method": {"name": "r²SCAN", "program": "dft", "known_error": "In our tests its isomer shifts missed 11 measured ones by 0.06 mm/s on average, of a range of 1.9."}, "notes": ["The parameters are for atoms at rest. Velocities are for the γ ray of 89.4 keV. The coupling is eQVzz, for the excited level's tabulated quadrupole moment Q of +231 mb (Stone, IAEA, INDC(NDS)-0833, 2021).", "The isomer shift is against Ru metal, from the density at the nucleus by a straight line that is fitted to the measured shifts of 11 sites. Four of those are complex ions, which we calculated in salts of our own choice. We haven't compared this nucleus's calculated couplings with measured ones."], "values": {"sites": {"Ru": {"isomer_shift_mm_per_s": -0.45, "quadrupole_coupling_mm_per_s": 0.38, "Vzz_1e21_V_per_m2": 4.86, "asymmetry": 0.24, "Vzz_axis": "along c"}}}, "structure": {"cell": {"a": 4.141, "c": 9.885}, "sites": [["Ca", "2a", 0, 0, 0], ["Ru", "4b", 0, 0.5, 0.2431], ["Ge", "2a", 0, 0, 0.3731], ["P", "2a", 0, 0, 0.6397]], "relaxed_in": "r²SCAN", "starting_structure": "a calculated one from the Open Quantum Materials Database"}, "ground_state": {"method": "r²SCAN", "program": "dft", "energy_above_hull_meV_per_atom": 0, "magnetic_order": "none"}, "notes_on_the_results": {"notes": ["By Löwdin's projections, Ru's d orbitals hold 7.56 electrons, and dxy + dx²−y² − (dxz + dyz)/2 − dz² is −0.23, with z along the axis of Vzz. These counts move charge from anions to cations, so they compare only between sites with like neighbours, and to about 0.03 electron. A positive imbalance makes Vzz more positive, but uneven p orbitals, which aren't counted, often outweigh it."]}, "run_times": {"this_property": ["r²SCAN single point with electric field gradients, 2 runs (5 atoms): 23 s (2,025 k-points) and 38 s (4,800 k-points) on 4 vCPUs (AMD EPYC).", "r²SCAN single point (5 atoms, 1,125 k-points): 17 s on 4 vCPUs (AMD EPYC).", "Together these used 5.2 vCPU-minutes."]}}